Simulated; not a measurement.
{"formula": "MoSeS", "space_group": "P-3m1", "property": "point defect", "of": {"defect": "F on S's site"}, "method": {"name": "r²SCAN+rVV10 supercell at one k-point, searched from several starting structures in PBEsol, corrected for its size, and set against HSE06's band edges", "program": "VASP 6.6.1, with our DFT code for the band edges and the permittivity, and pydefect 0.10.1 for the correction"}, "notes": ["Charges from +1 to −1 were calculated, in a supercell of 54 atoms whose images lie 9.7 Å apart. There, at one mean-value k-point, away from Γ, VASP relaxed eleven defect structures with PBEsol, and then, with r²SCAN+rVV10, the best at each charge that the defect held. A relaxation stops, often at its first step in the second functional, once it is predicted to gain under 4 meV more in the first or 8 meV in the second, and that gain is counted. One that runs out of steps may have up to 50 meV left. The size correction (after Kumagai and Oba) uses a static permittivity of 6.3 to 15.8 by axis.", "F₂ is taken as no richer than at 1000 K and 1 bar, and all else is at 0 K.", "Only the nearest neighbours are listed, so longer bonds may be left out."], "caution": "The crystal's structure or ground state is in some doubt; see the notes after the results.", "structure": {"cell": {"a": 3.238, "c": 12.775}, "sites": [["Mo", "2d", "1/3", "2/3", 0.2401], ["Se", "2d", "1/3", "2/3", 0.6276], ["S", "2d", "1/3", "2/3", 0.8791]], "relaxed_in": "r²SCAN+rVV10", "starting_structure": "a calculated one from the Open Quantum Materials Database"}, "values": {"host_band_gap_eV": 1.26, "stable_charges": [1, 0], "transition_levels": [{"charges": "+1/0", "above_valence_band_eV": 0.58, "below_conduction_band_eV": 0.69}], "formation_energy_with_fermi_level_at_valence_band_top_eV": {"+1": 0.9, "0": 1.48, "-1": 2.81}, "formation_energy_with_fermi_level_in_mid_gap_eV": 1.48, "growth_for_these_energies": {"favours_the_defect": "most", "chemical_potentials_from_elements_at_0_K_eV": {"F": -3.47, "S": -1.49}, "in_equilibrium_with": ["the phases into which the crystal would decompose, in its place", "elemental Mo", "solid MoS₂ from the Materials Project", "solid MoF₃ from the Materials Project"]}, "unpaired_electrons": {"+1": 0, "0": 1}, "capture_of_a_carrier": {"charge_before": 1, "captures": "electron", "zero_phonon_line_eV": 0.69, "relaxation_energy_eV": 0.22, "mean_phonon_energy_meV": 20, "huang_rhys_factor": 10.9, "classical_barrier_to_nonradiative_capture_eV": 0.24, "emission_peak_if_radiative_eV": 0.46, "emission_width_at_300_K_eV": 0.26}}, "ground_state": {"method": "r²SCAN+rVV10", "program": "our DFT code", "energy_above_hull_meV_per_atom": 10, "magnetic_order": "none"}, "notes_on_the_results": {"notes": ["Aligned by the mean electrostatic potential, HSE06's valence-band top lies 0.25 eV below r²SCAN+rVV10's, and its conduction-band bottom 0.18 eV above r²SCAN+rVV10's, whose gap is 0.83 eV with the supercell's settings. Unless it is said below, a deep level stays put while those edges move, so its depth changes by that edge's shift.", "No negative state was found to be stable in the gap (though the crossing (0/−1) lies only 0.07 eV inside the conduction band).", "At a charge of +1, it has 3 Mo at 2.23 Å, where S had 3 Mo at 2.41 Å, and lies 0.3 Å off the site. At a charge of 0, with one unpaired electron and 75% of the atoms' spin on one Mo, it has 2 Mo at 2.16 Å, where S had 3 Mo at 2.41 Å (of which 1 Mo is now 2.72 Å away), and lies 0.4 Å off the site.", "These energies put the crystal 10 meV per atom above its competing phases of other formulas, which is within the functional's error, so it is taken as level with them, which narrows the chemical potentials' range or fixes them.", "At a charge of +1 the defect can capture an electron from the conduction-band bottom, which frees 0.69 eV. The atoms then move, by 2.5 amu^½ Å in mass-weighted distance, and give 0.22 eV to phonons, so the emission peaks at 0.46 eV. By the forces that set off that motion, the phonons' mean energy is 20 meV, and so the Huang–Rhys factor is 11. That makes the band 0.16 eV wide at half its height in the cold, and 0.26 eV at 300 K. The two states' parabolas cross 0.24 eV up, which is the classical barrier to capture without light. Any error in HSE06's gap passes into these energies. Stiff modes rule the phonons' mean energy, so the Huang–Rhys factor is a lower bound. In our tests in GaN, this method's emission peaks were 0.15 to 0.9 eV too low.", "The remaining notes are on the crystal's structure and ground state.", "At its size, the gap in r²SCAN+rVV10 is typically 20 to 40% too narrow, by our tests, and can be under half the real one."], "on_the_method": {"known_error": "Twenty donors' levels were 0.15 eV from measured ones on average, but the seven deeper than 0.1 eV were 0.4 off and the worst 1.4; formation energies were 0.5 eV off for Schottky and Frenkel pairs, nearly all in halides, and a like calculation of neutral oxygen vacancies was 0.8 eV off."}}, "run_times": {"this_property": ["Our DFT code, r²SCAN single point, 2 runs (6 atoms): 5 s (98 k-points) and 9 s (432 k-points) on 4 vCPUs.", "Our DFT code, r²SCAN single point with band energies, 3 runs (6 atoms, 225 k-points): from 5 s (bands at 21 k-points) to 13 s (bands at 179 k-points) on 4 vCPUs (AMD EPYC), summing to 26 s.", "Our DFT code, HSE06 single point with band energies (6 atoms, 225 k-points, bands at 1 k-point): 59 s on 16 vCPUs (AMD EPYC).", "Our DFT code, HSE06 single point (6 atoms, 225 k-points): 38 s on 16 vCPUs (AMD EPYC).", "Our DFT code, r²SCAN single point with band energies (6 atoms, 225 k-points, bands at 4 k-points): 6 s on 4 vCPUs (AMD EPYC).", "Our DFT code, r²SCAN DFPT Γ-point phonons, permittivity and Born charges with their ground state (6 atoms, 225 k-points, further k-points of its own for the field's response): 25 s on 16 vCPUs (AMD EPYC).", "pydefect, finite-size charge corrections, 15 runs: 2 to 3 s each on 4 vCPUs, summing to 34 s.", "Its runs, timed or not, include those on the perfect crystal, and any on an element, but not those behind its hull of competing phases."]}}